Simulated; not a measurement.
{"formula": "KYPuCl6", "space_group": "P-31c", "property": "effective masses", "method": {"name": "r²SCAN+rVV10 without spin–orbit coupling or phonons, as the bare bands' conductivity masses, averaged over each edge's carriers at 300 K", "program": "The DFT code and BoltzTraP2 26.3.1"}, "notes": ["A carrier's mass is the harmonic mean over directions.", "The distance to the next band is the least at one k-point, among the states within 0.1 eV of the edge.", "A density-of-states mass is that of one band with both spins which would hold as many carriers.", "Spin–orbit coupling splits a degenerate valence top, and can make the holes' density-of-states mass lighter.", "The moments are held in their order, which a real crystal may have lost at 300 K. Another order, even of nearly the same energy, can halve or double a heavy mass.", "Values are capped at 50 mₑ. A heavier mass is only rough, and the interpolation's noise can make it far too light.", "In reality an actinide's 5f bands are much changed by spin–orbit coupling and by correlation, which are left out, so the figures for any edge that is made of them are only a rough guide.", "The remaining notes are on the crystal's structure and ground state.", "A partly filled 5f shell has several states in r²SCAN, and a calculation can end in one that is up to 0.1 eV per atom above the lowest, with another gap and another ranking of the magnetic orders.", "r²SCAN puts the filled 5f levels of plutonium too high and the empty ones too low, so the real gap may be much wider than r²SCAN's, as it was by 1.5 to 2 eV in our tests of three dioxides.", "The ground state's two gaps alone don't show whether spin–orbit coupling has inverted the bands.", "With spin–orbit coupling a gap in r²SCAN+rVV10 is usually too narrow, unless the bands are inverted, so it needn't be nearer the real one than the gap without.", "r²SCAN+rVV10 can choose the wrong magnetic order, or give one to a crystal that really has none."], "caution": "Some of these results are doubtful; see the notes after them.", "structure": {"cell": {"a": 7.172, "c": 12.645}, "sites": [["K", "2b", 0, 0, 0], ["Y", "2c", "1/3", "2/3", 0.25], ["Pu", "2d", "2/3", "1/3", 0.25], ["Cl", "12i", 0.0201, 0.3734, 0.1307]], "relaxed_in": "r²SCAN+rVV10", "starting_structure": "a calculated one from the Alexandria database"}, "values": {"electron_mass_mₑ": 3.3, "electron_masses_by_direction_mₑ": {"in the ab plane": 2.4, "along c": 11}, "electron_density_of_states_mass_mₑ": 4.1, "effective_density_of_conduction_states_at_300_K_per_cm3": 2.1e+20, "conduction_bottom_at": "M", "distance_to_the_next_conduction_band_of_its_spin_eV": 0.0, "distance_to_the_conduction_bottom_of_the_other_spin_eV": 0.16, "hole_mass_mₑ": "over 50", "hole_masses_by_direction_mₑ": {"in the ab plane": 50, "along c": "over 50"}, "hole_density_of_states_mass_mₑ": 26, "effective_density_of_valence_states_at_300_K_per_cm3": 3.2e+21, "valence_top_at": "Γ", "distance_to_the_next_valence_band_of_its_spin_eV": 0.0, "distance_to_the_valence_top_of_the_other_spin_eV": "over 3"}, "ground_state": {"method": "r²SCAN+rVV10", "program": "dft", "energy_above_hull_meV_per_atom": 58, "magnetic_order": "ferromagnetic", "kind_of_order_is_decided_in_this_method": false}, "notes_on_the_results": {"notes": ["The valence band comes within 0.02 eV of its top at M too.", "Holes, whose edge lies at Γ: 49.7 mₑ in the ab plane and 490 along c, with a harmonic mean of 71. Their band comes within 0.02 eV of that edge at M, where the gap counts as direct. Their density-of-states mass, that of one band with both spins which would hold as many carriers as all their valleys do, is 25.6 mₑ. Four bands of one spin meet at the edge, to within 5 meV. The other spin's edge lies about 5.08 eV lower.", "The gap of these bands, 0.65 eV, is well under HSE06's, 1.72, so their edges may be other states than the real ones, or have other shapes.", "The remaining notes are on the crystal's structure and ground state.", "The ground state's moments on plutonium are the spins alone, without the orbital moments that spin–orbit coupling brings. The real moments on plutonium, and their order, may be quite different, or they may vanish.", "The magnetic order is undecided, since the lowest states are too close to rank with confidence. The spins lie 7.2 Å or more apart and hardly couple, so they would be paramagnetic at all but the lowest temperatures."], "on_the_method": {"known_error": "We have no test on magnets or on bands as narrow as its electrons' and holes', whose masses depend strongly on the functional, and whose real carriers often hop as small polarons."}}, "run_times": {"this_property": ["r²SCAN+rVV10 single point with band energies, 5 runs (18 atoms, 75 k-points, spin-polarised): from 40 s (bands at 106 k-points) to 6.2 min (bands at 320 k-points) on 16 vCPUs, summing to 13 min.", "BoltzTraP2, band interpolation and Boltzmann transport (18 atoms, 20 bands, 90 irreducible k-points): 7 s on 4 vCPUs (AMD EPYC).", "Together these used 3.4 vCPU-hours."]}}